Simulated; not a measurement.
{"formula": "Pr2Pd2In", "space_group": "P4/mbm", "property": "vacancy", "of": {"defect": "In vacancy", "charge": 0}, "method": {"name": "r²SCAN supercell, relaxed in a fixed cell", "program": "our DFT code", "known_error": "In 25 pure metals the vacancy's energy was 0.3 eV from the measured one on average and up to 1.1 eV off; no alloy or metallic compound was checked, and of magnetic compounds only two oxides, whose O vacancies were 0.3 and 0.9 eV too high."}, "notes": ["It is in a supercell of 60 atoms that repeats every 11.1 Å.", "The 4f electrons of Pr are held in the core, so their moments are left out, and their number can't change beside a vacancy.", "In the compound the chemical potential of In is at most its element's, and wherever it is lower, the vacancy costs less by as much.", "The remaining notes are on the crystal's structure and ground state.", "Pr is calculated as trivalent, with its 4f electrons held in the core, so their moment and levels are left out. Its PAW file is pslibrary's, regenerated with an added f projector that was set by agreement with VASP."], "values": {"formation_energy_with_its_atom_put_in_its_element_eV": 2.11, "the_same_with_no_atom_moved_eV": 2.26, "element_as": "tetragonal In (space group I4/mmm)", "change_of_net_moment_without_4f_moments_muB": 0.0}, "structure": {"cell": {"a": 7.858, "c": 3.92}, "sites": [["Pr", "4g", 0.1766, 0.6766, 0], ["Pd", "4h", 0.3738, 0.8738, 0.5], ["In", "2b", 0, 0, 0.5]], "relaxed_in": "r²SCAN", "starting_structure": "a calculated one from the Materials Project"}, "ground_state": {"method": "r²SCAN", "program": "our DFT code", "energy_above_hull_meV_per_atom": 0, "magnetic_order_without_4f_moments": "none"}, "notes_on_the_results": {"notes": ["Relaxing moves the nearest atoms: 4 Pd by 0.14 Å outwards; 8 Pr by 0.01 Å outwards.", "A learned potential (PET-OMat) gave DFT its first guess, and found no other low minimum by pushing the atoms around this vacancy."]}, "run_times": {"this_property": ["The learned potential PET-OMat, relaxations of a supercell with a vacancy (59 atoms, 1 defect position): 39 s on 16 vCPUs (AMD EPYC).", "Our DFT code, r²SCAN relaxation in a fixed cell, 2 runs (3×3×3 k-mesh, 4 steps): 25 s (59 atoms) and 27 s (60 atoms) on 16 vCPUs (AMD EPYC).", "Our DFT code, r²SCAN single point, 4 runs (59 atoms): from 19 s (3×3×3 k-mesh) to 57 s (3×3×3 k-mesh, spin-polarised) on 16 vCPUs, summing to 2.7 min.", "Our DFT code, r²SCAN single point, 2 runs (10 atoms): 6 s (162 k-points) and 11 s (576 k-points) on 4 vCPUs (AMD EPYC).", "Together these used 69 vCPU-minutes.", "Its runs, timed or not, include those on the perfect crystal, but not any shared ones behind its element's energy."]}}